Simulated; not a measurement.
{"formula": "TbAl3(BO3)4", "space_group": "R32", "property": "Pockels effect", "method": {"name": "r²SCAN perturbation theory for χ⁽²⁾, the Raman tensors, the Born charges and the vibrations at Γ, in a clamped cell at 0 K and at low optical frequency", "program": "Our DFT code, with our own scripts for combining those by Veithen, Gonze and Ghosez's formula", "known_error": "In our tests on ten bulk crystals with gaps over 1.5 eV in r²SCAN, a main entry was typically 16% from the measured one and 0.6 to 1.3 times it, but three or four times off against films of AlN and GaN, and other entries were rougher."}, "notes": ["r is in Voigt's notation, with x along a and z along c. Symmetry gives the entries that aren't listed, and all change sign in the inverted crystal.", "Each largest value is over all polarisations of the light and directions of the field. The field's sense, which isn't given, is the one that makes r positive, and its parts' signs follow that.", "A field E changes the refractive index n by −n³rE/2.", "The tests that give the known error had no compound of Tb.", "The remaining notes are on the crystal's structure and ground state.", "Tb is calculated as trivalent, with its 4f electrons held in the core, so their moment and levels are left out. Its PAW file is pslibrary's, regenerated with an added f projector that was set by agreement with VASP.", "Tb's filled 4f level can really lie above the anions' bands, and narrow the gap greatly.", "The gap in r²SCAN is usually too narrow, unless a real 4f level lies inside it."], "values": {"largest_r_pm_per_V": 1.43, "largest_n3r_pm_per_V": 8.06, "largest_n3r_over_the_permittivity_along_the_field_pm_per_V": 0.83, "of_the_largest_r": {"light_polarised": "at θ = 85° from z and φ = 30° from x", "field": "along b", "electrons_part_pm_per_V": 0.73, "ions_part_pm_per_V": 0.7, "clamped_permittivity_along_the_field": 9.67, "vibrations_that_give_most": [{"frequency_cm-1": 105, "part_pm_per_V": 0.25, "kinetic_energy": "56% on Tb, 30% on O and 10% on Al"}, {"frequency_cm-1": 402, "part_pm_per_V": 0.12, "kinetic_energy": "62% on O, 24% on Al and 11% on B"}]}, "r_pm_per_V": {"r11": -1.42, "r41": -0.12}, "electrons_parts_pm_per_V": {"r11": -0.73, "r41": 0.0}, "ions_parts_pm_per_V": {"r11": -0.68, "r41": -0.12}, "refractive_indices_for_light_polarised": {"across c": 1.782, "along c": 1.709}}, "structure": {"cell": {"a": 9.291, "c": 7.231}, "sites": [["Tb", "3a", 0, 0, 0], ["Al", "9d", 0.5558, 0, 0], ["B", "3b", 0, 0, 0.5], ["B", "9e", 0.4428, 0, 0.5], ["O", "9e", 0.5912, 0, 0.5], ["O", "9e", 0.8512, 0, 0.5], ["O", "18f", 0.0332, 0.2175, 0.1885]], "relaxed_in": "r²SCAN", "starting_structure": "a measured one from the Crystallography Open Database"}, "ground_state": {"method": "r²SCAN", "program": "our DFT code", "energy_above_hull_meV_per_atom": 0, "magnetic_order_without_4f_moments": "none"}, "notes_on_the_results": {"notes": ["The electrons' response keeps r²SCAN's own gap, which is about 6.3 eV on its k-mesh, though a mesh can miss the band edges. The cell is clamped, as above its acoustic resonances, so the part that a piezoelectric strain adds is left out.", "The product n³r is largest for about the same light and field as r.", "The ratio of n³r to the clamped permittivity along the field is largest for about the same light and field as r."]}, "run_times": {"this_property": ["Our DFT code, r²SCAN DFPT Raman tensors and χ⁽²⁾ with their ground state (20 atoms, 3×3×3 k-mesh, 4×4×4 k-mesh for the field's response in a reduced basis): 5.9 min on 16 vCPUs (AMD EPYC).", "Our DFT code, r²SCAN DFPT Γ-point phonons, permittivity and Born charges with their ground state (20 atoms, 4×4×4 k-mesh): 11 min on 4 vCPUs (AMD EPYC 9R45).", "Together these used 2.3 vCPU-hours."]}}